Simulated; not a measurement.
{"material": "amorphous Ge₀.₆Al₀.₄O₁.₁N₀.₄₇ on monolayer WS₂", "family": "amorphous insulators on monolayer channels", "design": {"channel": "WS2", "host": "Ge", "guest": "Al", "share": 0.4, "nitrogen": 0.3}, "what": "one cell of amorphous Ge₀.₆Al₀.₄O₁.₁N₀.₄₇", "formula": "Al19Ge29N23O52", "method": "Quenched from the melt with the learned potential PET-MAD, which also gave the vibrations, and relaxed with its cell in r²SCAN (our DFT code). The gap with vibrations is from one snapshot, so its difference from the gap at rest is noisy. A gap is at Γ. It passes over one filled level for every 20 anions, and up to as many empty ones that are spread over fewer than ten atoms. The optical permittivity is from r²SCAN in VASP.", "check_against_measurements": {"summary": "This method failed its check, against 20 barriers for holes by photoemission on MoS₂ and WS₂ of one or more layers. A change of insulator was 1.31 eV off (root mean square), where 0.5 was allowed and predicting no change gives 1.28. The values were 1.0 eV off, and the worst, one each of TiO₂ and ZnO, 2.5 eV. Three changes of channel on silica were 0.95 eV off, against 0.57. Six conduction edges by internal photoemission were from 0.4 eV too low to 1.4 eV too high. These figures are from before hydrogen was tethered to the anions in the melt. The channel's gap, which the barrier for electrons subtracts, is unchecked, as are the density, the permittivity and the bonds.", "properties": {}}, "caveats": ["By our own rule, a cell is partly crystallised if its cations' strongest Bragg peak is over half a perfect crystal's. Glassy ones have 0.15 to 0.4 of it, and some lie between.", "The hybrid's gaps of these glasses can miss those of real films by about 2 eV either way. Silica's is 9.9 eV against a measured 8.9 (Afanas'ev and Stesmans, 2000)."], "quench_ps": 14.7, "partly_crystallised": false, "density_g_cm3": 3.451, "optical_permittivity_zz": 3.001, "gap_ev": {"r2scan": 2.713, "hse06": 3.736, "dielectric_dependent_pbe0": 5.263, "dielectric_dependent_pbe0_with_vibrations": 5.152}, "cations": {"Al": {"anions_around": 4.368, "median_bond_angstrom": 1.798}, "Ge": {"anions_around": 4.069, "median_bond_angstrom": 1.817}}, "largest_force_left_ev_angstrom": 0.024, "structure_from_learned_potential": {"lattice_angstrom": [[12.242, 0.0, 0.0], [0.0, 12.242, 0.0], [0.0, 0.0, 12.242]], "sites_fractional": [["Al", 0.4323, 0.5902, 0.8262], ["Ge", 0.542, 0.2282, 0.3612], ["O", 0.6693, 0.0298, 0.873], ["Al", 0.909, 0.7602, 0.1818], ["N", 0.9474, 0.162, 0.6478], ["N", 0.0062, 0.0222, 0.4539], ["N", 0.5457, 0.7856, 0.2976], ["Ge", 0.873, 0.1536, 0.014], ["Ge", 0.3301, 0.1592, 0.7825], ["N", 0.8297, 0.409, 0.1968], ["Ge", 0.401, 0.4625, 0.3026], ["N", 0.3238, 0.8934, 0.3101], ["Al", 0.4924, 0.3217, 0.8169], ["N", 0.0739, 0.4305, 0.8044], ["N", 0.4768, 0.1159, 0.2874], ["N", 0.2816, 0.0909, 0.4172], ["Ge", 0.7033, 0.9293, 0.7776], ["Ge", 0.1216, 0.4825, 0.9372], ["N", 0.6856, 0.6203, 0.2897], ["Ge", 0.7772, 0.9664, 0.1612], ["O", 0.446, 0.3347, 0.9628], ["O", 0.4743, 0.954, 0.4788], ["O", 0.9019, 0.5228, 0.6197], ["O", 0.817, 0.9861, 0.7075], ["Ge", 0.422, 0.836, 0.2234], ["Ge", 0.8082, 0.5402, 0.2799], ["O", 0.0973, 0.0632, 0.2694], ["O", 0.9869, 0.8502, 0.2602], ["Al", 0.3072, 0.4176, 0.5172], ["O", 0.8069, 0.4048, 0.9708], ["O", 0.5826, 0.7381, 0.5028], ["Al", 0.4719, 0.829, 0.7855], ["Ge", 0.1885, 0.3553, 0.7324], ["O", 0.1479, 0.1739, 0.5384], ["O", 0.567, 0.1795, 0.4934], ["Ge", 0.7239, 0.3026, 0.1854], ["O", 0.7417, 0.3388, 0.5456], ["N", 0.0076, 0.5065, 0.0314], ["Ge", 0.2382, 0.7082, 0.8467], ["Ge", 0.5265, 0.4589, 0.638], ["O", 0.2972, 0.6036, 0.7741], ["O", 0.5804, 0.6837, 0.0862], ["O", 0.5521, 0.3197, 0.6699], ["Al", 0.4609, 0.9666, 0.6208], ["O", 0.6303, 0.3028, 0.8894], ["Al", 0.4529, 0.6164, 0.0989], ["O", 0.3642, 0.2874, 0.5356], ["Ge", 0.9339, 0.4843, 0.7561], ["O", 0.3695, 0.8745, 0.6927], ["O", 0.6664, 0.0428, 0.2091], ["N", 0.857, 0.1896, 0.8718], ["N", 0.7695, 0.8218, 0.1681], ["O", 0.5207, 0.6896, 0.7535], ["Ge", 0.6215, 0.6977, 0.6389], ["O", 0.1657, 0.2113, 0.7506], ["Al", 0.0487, 0.8877, 0.7594], ["O", 0.3756, 0.7419, 0.1134], ["O", 0.281, 0.0455, 0.8539], ["O", 0.4531, 0.5781, 0.3665], ["Al", 0.5813, 0.868, 0.425], ["Al", 0.259, 0.9562, 0.7416], ["Al", 0.7287, 0.0699, 0.3588], ["O", 0.9087, 0.6257, 0.2261], ["Ge", 0.1372, 0.0849, 0.4083], ["N", 0.5831, 0.89, 0.6943], ["Ge", 0.7725, 0.3132, 0.8648], ["Al", 0.5306, 0.0567, 0.159], ["O", 0.9311, 0.2533, 0.4208], ["O", 0.4212, 0.5631, 0.966], ["O", 0.1935, 0.4124, 0.6062], ["O", 0.1346, 0.6373, 0.9257], ["N", 0.3979, 0.4905, 0.1599], ["O", 0.9936, 0.9476, 0.8735], ["O", 0.1819, 0.8299, 0.7971], ["N", 0.9038, 0.6096, 0.8362], ["O", 0.5004, 0.362, 0.3503], ["N", 0.7849, 0.8263, 0.8604], ["O", 0.7604, 0.7239, 0.6566], ["N", 0.9485, 0.7664, 0.0316], ["O", 0.3318, 0.3103, 0.7777], ["Ge", 0.8927, 0.8865, 0.9531], ["Ge", 0.8042, 0.3192, 0.4091], ["N", 0.8624, 0.0047, 0.0454], ["Ge", 0.6536, 0.7358, 0.1989], ["Ge", 0.8368, 0.1245, 0.7375], ["Ge", 0.3015, 0.1657, 0.5405], ["O", 0.4806, 0.9236, 0.8981], ["O", 0.3686, 0.7635, 0.8946], ["Ge", 0.9105, 0.3956, 0.0698], ["Ge", 0.7757, 0.4873, 0.5566], ["O", 0.6932, 0.9421, 0.4034], ["O", 0.8535, 0.0366, 0.2741], ["O", 0.4099, 0.5, 0.5758], ["O", 0.7762, 0.1207, 0.4892], ["O", 0.8203, 0.3932, 0.7555], ["O", 0.9738, 0.7851, 0.7023], ["O", 0.5966, 0.3383, 0.1381], ["O", 0.4967, 0.4704, 0.783], ["O", 0.2349, 0.4149, 0.9764], ["Al", 0.0878, 0.1279, 0.6646], ["Al", 0.4266, 0.8442, 0.0102], ["O", 0.5361, 0.1316, 0.0341], ["N", 0.7037, 0.2378, 0.3219], ["Ge", 0.3881, 0.0132, 0.3557], ["N", 0.4731, 0.9289, 0.1192], ["Al", 0.6481, 0.2358, 0.5957], ["O", 0.1249, 0.9898, 0.6879], ["Al", 0.5673, 0.6511, 0.3784], ["Al", 0.5632, 0.2737, 0.0185], ["Ge", 0.8559, 0.7355, 0.7629], ["Al", 0.3678, 0.4367, 0.0255], ["N", 0.3492, 0.0802, 0.6517], ["N", 0.6438, 0.5458, 0.6029], ["O", 0.4725, 0.1656, 0.8256], ["O", 0.7127, 0.1871, 0.7097], ["O", 0.9659, 0.2595, 0.0633], ["Al", 0.5361, 0.0593, 0.9071], ["N", 0.8148, 0.4693, 0.4117], ["Ge", 0.9835, 0.9799, 0.309], ["O", 0.284, 0.4349, 0.3785], ["Ge", 0.916, 0.1336, 0.5066], ["Ge", 0.9688, 0.6394, 0.9674], ["O", 0.7548, 0.2043, 0.0824]]}, "structure_after_r2scan": {"lattice_angstrom": [[12.184, 0.088, -0.142], [0.088, 12.03, 0.02], [-0.142, 0.02, 12.389]], "sites_fractional": [["Al", 0.4348, 0.5912, 0.8331], ["Ge", 0.5424, 0.2311, 0.3594], ["O", 0.6707, 0.0316, 0.8641], ["Al", 0.9058, 0.7586, 0.1803], ["N", 0.9491, 0.1589, 0.6488], ["N", 0.0094, 0.0201, 0.4528], ["N", 0.5369, 0.7907, 0.2946], ["Ge", 0.8728, 0.1524, 0.0129], ["Ge", 0.334, 0.1588, 0.7799], ["N", 0.8276, 0.4088, 0.1959], ["Ge", 0.3946, 0.4642, 0.304], ["N", 0.3116, 0.9034, 0.3064], ["Al", 0.4964, 0.3209, 0.8163], ["N", 0.0776, 0.4294, 0.8048], ["N", 0.4754, 0.1193, 0.284], ["N", 0.2812, 0.1046, 0.4136], ["Ge", 0.7049, 0.9268, 0.7742], ["Ge", 0.123, 0.4747, 0.9401], ["N", 0.6727, 0.6192, 0.2759], ["Ge", 0.7754, 0.9696, 0.1602], ["O", 0.4525, 0.3292, 0.961], ["O", 0.469, 0.9548, 0.478], ["O", 0.9029, 0.5223, 0.6184], ["O", 0.8166, 0.9835, 0.7044], ["Ge", 0.4062, 0.841, 0.2201], ["Ge", 0.8008, 0.5407, 0.2774], ["O", 0.0935, 0.0691, 0.271], ["O", 0.9851, 0.8505, 0.2566], ["Al", 0.3053, 0.4252, 0.5197], ["O", 0.811, 0.4076, 0.9688], ["O", 0.5849, 0.7398, 0.497], ["Al", 0.4758, 0.8224, 0.7888], ["Ge", 0.1942, 0.3603, 0.7323], ["O", 0.1478, 0.1733, 0.5407], ["O", 0.5673, 0.1821, 0.4909], ["Ge", 0.7233, 0.3006, 0.1856], ["O", 0.74, 0.3404, 0.544], ["N", 0.0112, 0.5018, 0.0338], ["Ge", 0.2415, 0.7024, 0.8551], ["Ge", 0.5266, 0.4655, 0.6422], ["O", 0.2964, 0.5961, 0.7806], ["O", 0.5583, 0.7077, 0.0755], ["O", 0.5525, 0.3224, 0.6696], ["Al", 0.4562, 0.9613, 0.6186], ["O", 0.6353, 0.3024, 0.8876], ["Al", 0.4397, 0.6145, 0.1026], ["O", 0.3633, 0.2929, 0.5422], ["Ge", 0.9374, 0.484, 0.7543], ["O", 0.3712, 0.8707, 0.6972], ["O", 0.6646, 0.0476, 0.2065], ["N", 0.8615, 0.1884, 0.8715], ["N", 0.7641, 0.8227, 0.165], ["O", 0.5238, 0.685, 0.7545], ["Ge", 0.6214, 0.7092, 0.6382], ["O", 0.1726, 0.2124, 0.7493], ["Al", 0.0517, 0.8874, 0.7669], ["O", 0.362, 0.7404, 0.117], ["O", 0.2924, 0.0435, 0.8547], ["O", 0.443, 0.5867, 0.3609], ["Al", 0.5765, 0.871, 0.4214], ["Al", 0.2614, 0.9514, 0.7483], ["Al", 0.7288, 0.0713, 0.3568], ["O", 0.9032, 0.6242, 0.2281], ["Ge", 0.1368, 0.0891, 0.4086], ["N", 0.5848, 0.8789, 0.6895], ["Ge", 0.7765, 0.3157, 0.863], ["Al", 0.5264, 0.0568, 0.1567], ["O", 0.9315, 0.2547, 0.4262], ["O", 0.422, 0.5562, 0.9708], ["O", 0.1924, 0.42, 0.6077], ["O", 0.1379, 0.6329, 0.9322], ["N", 0.3925, 0.485, 0.1616], ["O", 0.993, 0.9466, 0.8782], ["O", 0.1862, 0.8288, 0.8082], ["N", 0.9081, 0.6084, 0.8363], ["O", 0.5017, 0.3684, 0.3541], ["N", 0.7859, 0.824, 0.8594], ["O", 0.7644, 0.725, 0.6548], ["N", 0.9458, 0.7631, 0.034], ["O", 0.3369, 0.3128, 0.7764], ["Ge", 0.8914, 0.8849, 0.9544], ["Ge", 0.8025, 0.3206, 0.4114], ["N", 0.8603, 0.0036, 0.0462], ["Ge", 0.6427, 0.7455, 0.1953], ["Ge", 0.8395, 0.1232, 0.7376], ["Ge", 0.302, 0.1694, 0.5416], ["O", 0.5002, 0.9089, 0.9029], ["O", 0.3797, 0.7522, 0.8961], ["Ge", 0.9109, 0.3949, 0.073], ["Ge", 0.7729, 0.4912, 0.5564], ["O", 0.6892, 0.943, 0.3985], ["O", 0.852, 0.038, 0.2732], ["O", 0.4096, 0.5086, 0.5762], ["O", 0.7782, 0.1174, 0.4868], ["O", 0.823, 0.3933, 0.754], ["O", 0.9784, 0.7844, 0.7071], ["O", 0.5939, 0.3354, 0.1372], ["O", 0.4995, 0.4712, 0.7856], ["O", 0.2379, 0.4037, 0.9772], ["Al", 0.0915, 0.1285, 0.6662], ["Al", 0.4543, 0.8242, 0.0166], ["O", 0.5403, 0.1261, 0.0303], ["N", 0.704, 0.2385, 0.3216], ["Ge", 0.383, 0.0207, 0.3513], ["N", 0.4659, 0.9291, 0.1186], ["Al", 0.6465, 0.2386, 0.5952], ["O", 0.1271, 0.9886, 0.6952], ["Al", 0.5615, 0.6539, 0.3731], ["Al", 0.5741, 0.2686, 0.0153], ["Ge", 0.8593, 0.7348, 0.7625], ["Al", 0.3718, 0.4272, 0.0269], ["N", 0.3501, 0.0787, 0.6503], ["N", 0.6433, 0.5512, 0.6056], ["O", 0.4777, 0.1622, 0.8216], ["O", 0.7156, 0.189, 0.7069], ["O", 0.9652, 0.2552, 0.0684], ["Al", 0.5382, 0.0531, 0.9063], ["N", 0.8075, 0.4735, 0.4108], ["Ge", 0.984, 0.9803, 0.3093], ["O", 0.2805, 0.4362, 0.3811], ["Ge", 0.9176, 0.1306, 0.5087], ["Ge", 0.9707, 0.636, 0.9687], ["O", 0.7516, 0.2076, 0.076]]}, "run_times": ["r²SCAN and HSE06 on the channel in our DFT code, 2 runs (3 to 12 atoms): 22 to 28 s each on 16 vCPUs (AMD EPYC, Intel Xeon).", "melt, quench and vibrations of the glass with PET-MAD, 6 runs (123 atoms): 1,290 to 2,899 s each on 4 vCPUs (AMD EPYC, Intel Xeon).", "r²SCAN relaxation of the glass in our DFT code, 6 runs (123 atoms): 88 to 394 s each on 16 vCPUs (AMD EPYC, Intel Xeon).", "levels of the glass in our DFT code, once with HSE06 and twice with dielectric-dependent PBE0, 6 runs (123 atoms): 463 to 954 s each on 16 vCPUs (AMD EPYC, Intel Xeon).", "melt and quench of the film with PET-MAD, 16 runs (145 atoms): 1,821 to 4,746 s each on 4 vCPUs (AMD EPYC).", "relaxation of the sheet on the film with PET-MAD and D3, 16 runs (181 atoms): 379 to 805 s each on 4 vCPUs (AMD EPYC).", "r²SCAN+rVV10 relaxation of the stack in our DFT code, 16 runs (181 atoms): 72 to 494 s each on 16 vCPUs (AMD EPYC, Intel Xeon)."]}